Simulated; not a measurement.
{"material": "GaN with In on 8.33% of the cation sites, as a (0001) film at -2% biaxial strain", "series": ["GaN with 4 X on cation sites, in a cell of 48 formula units, as a film at -2% strain: the element X changes", "GaN with 4 In on cation sites, in a cell of 48 formula units, as a film: the strain changes", "GaN with n In on cation sites, in a cell of 48 formula units, as a film at -2% strain: the number n changes"], "method": "Plane-wave PAW DFT in our DFT code, with static nuclei, in a neutral periodic cell of 48 formula units, Ga44In4N48. Structures were searched with the learned potential PET-MAD, which also proposed the steps, and relaxed on r²SCAN+rVV10's forces at the k-point (¼, ¼, ¼). Values in r²SCAN, PBEsol and LDA are each relaxed again in that functional, on its own lattice, and HSE06's are single points on the r²SCAN+rVV10 structures. Energies, gaps and charges are taken on four k-points that include Γ, after a search for lower electronic states, which also tries spin in the main method, and in the others if the gap is narrow. A gap is between the last filled and the first empty level there, a defect's included. The smooth cutoff is centred at 570 eV, or 510 eV in HSE06. The film is a bulk cell with no surfaces, whose plane is held at this strain from the same composition's stress-free wurtzite phase (positive is tensile). Its height is free. The cations are in one fixed quasi-random arrangement. Coordinations are Hoppe's effective ones, with their weighted bond lengths. The dopants' and vacancies' sites aren't searched again in the reversed state, so it can differ in energy. Uniform reversal is a climbing elastic band on which the columns of atoms along c are held in step. The atoms are otherwise free. A barrier is its top over the starting state. That top wasn't tested for a second unstable direction, so a lower way may lie beside it. The polarisation is half the charge that a reversal moves along c, by Berry phases. Those phases, and the images' and the reversed state's energies, are at (¼, ¼, ¼). The steepest slope is the field along c at which the band's own path would run downhill throughout. Nothing is relaxed in a field, so it only estimates the intrinsic coercive field. Real films switch by nuclei and moving walls, at lower fields. The free path holds no atoms, and its barrier depends on the cell's size. It was searched with PET-MAD, on which its way between the saddles rests. The other methods have only the saddle that is highest in the main one.", "known_errors": ["The checks against measurements give mean differences, for r²SCAN+rVV10 unless another method is named. Our marks were set beforehand. A value's is in brackets, and changes between compositions or stresses have to be within 50% of their size, with 80% going the right way.", "The polarisation, against the remanent one of AlScN, AlBN, AlYN, AlGdN, GaScN and ZnMgO films: 7% off on 15 values (mark 10%); the changes are 37% off; 6 of 6 go the right way. This met our marks.", "The steepest slope of a uniform reversal's energy against its polarisation, in stress-free cells, against alloy films' coercive fields: 4.0 times as large on 9 values (mark 50%). This missed our marks. In clamped AlScN it's 6 times. Films switch by nuclei and moving walls.", "That slope's relative changes, against those of coercive fields: the changes are 39% off; 12 of 14 go the right way. This met our marks.", "Barriers have no measured values. Other dopants weren't checked, nor the effects of vacancies.", "VASP's r²SCAN+rVV10 differs by 1% on 6 barriers (of 228 meV per formula unit on average).", "In undoped crystals, on 24 barriers (of 409 meV per formula unit on average), the differences from the RPA are 3% for r²SCAN+rVV10, 4% for r²SCAN, 8% for PBEsol, 4% for LDA and 2% for HSE06.", "The free path is searched twice, the second time harder, and the lower sound one is kept. ", "Our DFT code warns that the Berry phases' mesh is coarse, but 2×2×4 k-points changed 7 polarisations by 0.2% at most.", "Another quasi-random arrangement of the dopants changed 12 uniform barriers by 4% on average, and 19 meV per formula unit at most."], "starting_state": {"r²SCAN+rVV10": {"a_A": 3.143, "c_A": 5.272, "c_over_a": 1.678, "mean_u": 0.3715, "least_and_most_buckling_of_a_column_A": [0.6, 0.72], "volume_per_cation_site_A3": 22.54, "by_element": {"Ga": {"coordination": 4.0, "bond_A": 1.929, "bader_charge_e": 1.67}, "In": {"coordination": 4.0, "bond_A": 2.094, "bader_charge_e": 1.58}, "N": {"coordination": 3.9, "bond_A": 1.937, "bader_charge_e": -1.66}}, "mean_stress_in_the_plane_GPa": -9.3}, "gap_eV": {"r²SCAN+rVV10": 2.1, "HSE06": 3.0}}, "uniform_reversal": {"by the layered hexagonal structure": {"motion": "Each buckled layer flattens, and buckles the other way.", "barrier_meV_per_formula_unit": {"r²SCAN+rVV10": 666.5, "r²SCAN": 642.6, "PBEsol": 629.2, "LDA": 666.0, "HSE06": 652.0}, "polarisation_uC_per_cm2": {"r²SCAN+rVV10": 139.9, "r²SCAN": 139.0, "PBEsol": 139.5, "LDA": 142.6}, "steepest_slope_as_a_field_there_and_back_MV_per_cm": {"r²SCAN+rVV10": [53.9, 53.7], "r²SCAN": [55.4, 51.9], "PBEsol": [51.3, 51.2], "LDA": [55.7, 55.2]}, "reversed_state's_energy_meV_per_formula_unit": {"r²SCAN+rVV10": 0.0, "r²SCAN": 0.0, "PBEsol": 0.0, "LDA": 0.0}, "r²SCAN+rVV10": {"anions'_mean_travel_against_the_cations_A": 1.355, "effective_charge_of_an_anion_over_that_travel_e": -2.91, "images": {"charge_switched_uC_per_cm2": [0.0, 0.2, 4.3, 19.8, 49.2, 86.2, 138.0, 189.9, 227.7, 258.3, 274.9, 279.4, 279.8], "energy_meV_per_formula_unit": [0.0, 4.9, 32.2, 135.8, 354.0, 566.6, 667.6, 575.5, 368.9, 145.4, 34.6, 5.0, 0.0], "largest_force_left_eV_per_A": 0.06}}, "top": {"r²SCAN+rVV10": {"a_A": 3.143, "c_A": 5.591, "c_over_a": 1.779, "mean_u": 0.4984, "least_and_most_buckling_of_a_column_A": [0.01, 0.01], "volume_per_cation_site_A3": 23.91, "by_element": {"Ga": {"coordination": 3.1, "bond_A": 1.838, "bader_charge_e": 1.66}, "In": {"coordination": 3.5, "bond_A": 2.06, "bader_charge_e": 1.65}, "N": {"coordination": 3.0, "bond_A": 1.844, "bader_charge_e": -1.66}}, "mean_stress_in_the_plane_GPa": -19.7}, "gap_eV": {"r²SCAN+rVV10": 2.14, "HSE06": 2.97}}}}, "lowest_free_path_found": {"search": "PET-MAD relaxed 10 paths, towards 1 reversed state. The one that was kept, by its r²SCAN+rVV10 top, began as the route by the layered hexagonal structure, taken by single columns. It has 21 high summits in PET-MAD, of which r²SCAN+rVV10 refined 1.", "barrier_meV_per_formula_unit": {"r²SCAN+rVV10": 129.8, "r²SCAN": 121.9, "PBEsol": 121.6, "LDA": 130.6, "HSE06": 118.9}, "r²SCAN+rVV10": {"barrier_eV_per_cell": 6.23, "barrier_over_the_lowest_uniform_one": 0.19, "columns_at_the_top": {"under a fifth of the way": 10, "on their way": 1, "over four fifths of the way": 13}}, "top": {"r²SCAN+rVV10": {"a_A": 3.143, "c_A": 5.404, "c_over_a": 1.719, "mean_u": 0.5186, "least_and_most_buckling_of_a_column_A": [-0.76, 0.78], "volume_per_cation_site_A3": 23.11, "by_element": {"Ga": {"coordination": 3.9, "bond_A": 1.921, "bader_charge_e": 1.68}, "In": {"coordination": 4.0, "bond_A": 2.089, "bader_charge_e": 1.59}, "N": {"coordination": 3.9, "bond_A": 1.929, "bader_charge_e": -1.67}}, "mean_stress_in_the_plane_GPa": -10.6}, "gap_eV": {"r²SCAN+rVV10": 2.09, "HSE06": 2.97}}}, "changes": {"from": "GaN with In on 8.33% of the cation sites, as a (0001) film at 0% biaxial strain", "the barrier to uniform reversal by the layered hexagonal structure, in meV per formula unit": {"r²SCAN+rVV10": 98.2, "r²SCAN": 84.5, "PBEsol": 87.1, "LDA": 96.0, "HSE06": 85.5, "methods_agree_on_the_sign": "yes"}, "the barrier on the lowest free path found, in meV per formula unit": {"r²SCAN+rVV10": 10.1, "r²SCAN": 9.0, "PBEsol": 9.5, "LDA": 10.5, "HSE06": 8.4, "methods_agree_on_the_sign": "yes"}, "the polarisation that reverses by the layered hexagonal structure, in μC/cm²": {"r²SCAN+rVV10": 8.5, "r²SCAN": 8.3, "PBEsol": 8.4, "LDA": 8.8, "methods_agree_on_the_sign": "yes"}}, "r²SCAN+rVV10_structure_at_the_top_by_the_layered_hexagonal_structure": {"cell_A": [[9.428, 0.0, 0.0], [0.0, 10.886, 0.0], [0.0, 0.0, 11.183]], "fractional_positions": {"Ga": "0.0018 0.0086 0.9536; 0.1663 0.2554 0.9795; 0.0027 0.1617 0.2156; 0.1646 0.4224 0.2342; 0.9933 0.9914 0.4570; 0.1610 0.2468 0.4344; 0.9948 0.1695 0.6882; 0.1595 0.4124 0.7084; 0.0032 0.5035 0.9968; 0.1700 0.7521 0.9496; 0.0073 0.6754 0.2104; 0.1703 0.9149 0.1747; 0.9900 0.5002 0.4579; 0.1539 0.7471 0.4741; 0.9977 0.6598 0.7520; 0.1616 0.9195 0.7221; 0.3356 0.0047 0.9617; 0.4978 0.2520 0.9885; 0.3342 0.1679 0.2219; 0.4978 0.4157 0.2218; 0.5091 0.2444 0.4570; 0.3282 0.1628 0.7003; 0.3327 0.5037 0.9704; 0.5008 0.7543 0.9598; 0.3321 0.6697 0.2308; 0.5017 0.9175 0.2211; 0.5059 0.7489 0.5043; 0.3255 0.6721 0.7125; 0.4991 0.9193 0.7080; 0.6651 0.0037 0.9365; 0.8358 0.2516 0.9819; 0.6674 0.1597 0.1918; 0.8333 0.4144 0.1976; 0.6760 0.0015 0.4847; 0.8324 0.2459 0.4248; 0.6669 0.1691 0.7212; 0.8359 0.4130 0.7350; 0.6646 0.5069 0.9896; 0.8306 0.7543 0.9625; 0.8383 0.9186 0.2096; 0.6731 0.4917 0.4763; 0.8356 0.7463 0.5143; 0.6686 0.6650 0.7245; 0.8378 0.9172 0.7339", "In": "0.3295 0.9888 0.4461; 0.4981 0.4141 0.7444; 0.3336 0.4977 0.4827; 0.6750 0.6698 0.2541", "N": "0.9996 0.0018 0.1716; 0.1636 0.2512 0.2320; 0.9966 0.1582 0.4587; 0.1498 0.4143 0.4333; 0.0020 0.0090 0.7373; 0.1661 0.2494 0.6802; 0.0014 0.1779 0.9434; 0.1732 0.4202 0.0079; 0.9988 0.5085 0.1984; 0.1757 0.7439 0.1691; 0.0004 0.6557 0.5113; 0.1439 0.9006 0.4144; 0.0021 0.4909 0.7547; 0.1614 0.7560 0.7530; 0.9956 0.6675 0.9495; 0.1693 0.9207 0.9807; 0.3336 0.9988 0.2217; 0.5004 0.2517 0.1896; 0.3377 0.1765 0.4303; 0.5178 0.4020 0.5087; 0.3253 0.9963 0.6846; 0.4925 0.2282 0.7540; 0.3287 0.1675 0.9903; 0.4985 0.4192 0.9558; 0.3381 0.5033 0.2553; 0.4873 0.7588 0.2616; 0.3264 0.6841 0.5049; 0.5153 0.9165 0.5025; 0.3178 0.5040 0.6969; 0.5033 0.7470 0.7007; 0.3396 0.6661 0.9369; 0.4949 0.9184 0.9248; 0.6678 0.9904 0.1847; 0.8349 0.2451 0.2234; 0.6672 0.1561 0.4251; 0.8309 0.4145 0.4284; 0.6684 0.0030 0.7348; 0.8253 0.2551 0.6816; 0.6693 0.1665 0.9863; 0.8333 0.4174 0.0025; 0.6616 0.4946 0.1929; 0.8602 0.7643 0.2663; 0.6701 0.6590 0.4743; 0.8361 0.9155 0.5100; 0.6831 0.5069 0.7710; 0.8354 0.7480 0.7088; 0.6656 0.6785 0.0026; 0.8359 0.9182 0.9318"}}, "run_times": ["one route's r²SCAN+rVV10 relaxations and elastic bands in our DFT code, with starts and steps from PET-MAD (96 atoms): 1,093 s on 8 vCPUs (AMD EPYC 9755).", "a search for paths with PET-MAD, and its r²SCAN+rVV10 saddles in our DFT code, 2 runs (96 atoms): 2,275 to 4,523 s each on 16 vCPUs (AMD EPYC 9755, Intel Xeon 6975P-C).", "r²SCAN+rVV10 single points in our DFT code, with a search for lower electronic states and Bader charges (96 atoms): 444 s on 8 vCPUs (AMD EPYC 9755).", "the phases, bands and saddle relaxed again in r²SCAN, in our DFT code, with steps from PET-MAD (96 atoms): 1,073 s on 8 vCPUs (AMD EPYC 9755).", "r²SCAN single points in our DFT code, with a search for lower electronic states (96 atoms): 119 s on 8 vCPUs (AMD EPYC 9755).", "the phases, bands and saddle relaxed again in PBEsol, in our DFT code, with steps from PET-MAD (96 atoms): 516 s on 8 vCPUs (AMD EPYC 9755).", "PBEsol single points in our DFT code, with a search for lower electronic states (96 atoms): 66 s on 8 vCPUs (AMD EPYC 9755).", "the phases, bands and saddle relaxed again in LDA, in our DFT code, with steps from PET-MAD (96 atoms): 512 s on 8 vCPUs (AMD EPYC 9755).", "LDA single points in our DFT code, with a search for lower electronic states (96 atoms): 72 s on 8 vCPUs (AMD EPYC 9755).", "HSE06 single points in our DFT code, with a search for lower electronic states (96 atoms): 29 s on one H100.", "r²SCAN+rVV10 single points in our DFT code, with a search for lower electronic states and Berry phases (96 atoms): 323 s on 8 vCPUs (AMD EPYC 9755).", "r²SCAN single points in our DFT code, with a search for lower electronic states and Berry phases (96 atoms): 228 s on 8 vCPUs (AMD EPYC 9755).", "PBEsol single points in our DFT code, with a search for lower electronic states and Berry phases (96 atoms): 156 s on 8 vCPUs (AMD EPYC 9755).", "LDA single points in our DFT code, with a search for lower electronic states and Berry phases (96 atoms): 147 s on 8 vCPUs (AMD EPYC 9755)."]}